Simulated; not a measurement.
{"formula": "Mg6InGa6", "space_group": "Immm", "property": "plasma frequency and Fermi velocity", "method": {"name": "r²SCAN", "program": "The DFT code and BoltzTraP2 26.3.1", "known_error": "In our tests on 28 metals, its plasma frequencies missed the measured ones by 13% in the median and were mostly too high, most of all in the magnets Fe and FeSn, at 1.7 and 2.6 times the measured."}, "notes": ["BoltzTraP2 interpolated the bands from 15593 irreducible k-points. The sums over the Fermi surface are at 300 K, without spin–orbit coupling. The plasma frequency is Drude's, unscreened. All electrons are taken to have one mean free path λ, which isn't calculated. Correlations that make electrons heavier are left out."], "values": {"plasma_frequency_eV": 7.24, "rms_fermi_velocity_1e5_m_per_s": 10.1, "resistivity_times_mean_free_path_1e-16_ohm_m2": 10.2, "lowest_plasma_frequency_eV": 5.75, "highest_plasma_frequency_eV": 8.05, "resistivity_times_mean_free_path_along_best_axis_1e-16_ohm_m2": 8.7, "resistivity_times_mean_free_path_along_worst_axis_1e-16_ohm_m2": 14.2}, "structure": {"cell": {"a": 5.517, "b": 9.588, "c": 9.802}, "sites": [["Mg", "4g", 0, 0.3402, 0], ["Mg", "4h", 0, 0.3241, 0.5], ["Mg", "4i", 0, 0, 0.3476], ["In", "2a", 0, 0, 0], ["Ga", "4j", 0.5, 0, 0.2418], ["Ga", "8k", 0.25, 0.25, 0.25]], "relaxed_in": "r²SCAN", "starting_structure": "a calculated one from the Alexandria database"}, "ground_state": {"method": "r²SCAN", "program": "dft", "energy_above_hull_meV_per_atom": 103, "magnetic_order": "none"}, "notes_on_the_results": {"notes": ["The plasma frequency is 8.05 eV along a, 7.70 along b and 5.75 along c, with a root mean square of 7.24. On their own k-mesh, these sums have 0.39 states per eV and atom at the Fermi level.", "The resistivity times λ is 8.70 × 10⁻¹⁶ Ω m² along a, 9.29 along b and 14.2 along c, with a harmonic mean of 10.2."]}, "run_times": {"this_property": ["r²SCAN single point with band energies, 24 runs (13 atoms, 160 k-points): from 8 s (bands at 59 k-points) to 75 s (bands at 1,949 k-points) on 16 vCPUs, summing to 17 min.", "BoltzTraP2, band interpolation and Boltzmann transport, 5 runs (13 atoms, 8 bands): from 10 s (59 irreducible k-points) to 60 s (2,702 irreducible k-points) on 4 vCPUs (Intel Xeon), summing to 1.9 min.", "BoltzTraP2, band interpolation and Boltzmann transport, 2 runs (13 atoms, 8 bands): 3.0 min (7,480 irreducible k-points) and 15 min (15,593 irreducible k-points) on 32 vCPUs.", "Together these used 14 vCPU-hours."]}}